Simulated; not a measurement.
{"formula": "ZnTiO3", "space_group": "R-3", "property": "point defect", "of": {"defect": "N on O's site"}, "method": {"name": "r²SCAN supercell at one k-point, searched from several starting structures in PBEsol, relaxed in VASP, given its energies by single points in our DFT code, corrected for its size, and set against HSE06's band edges, with VASP's changes of energy in a larger supercell of 190 atoms", "program": "VASP 6.6.1 for the supercells' structures, with our DFT code for their energies, our DFT code for the band edges and the permittivity, and pydefect 0.10.1 for the correction", "known_error": "Twenty-four acceptors' levels were 0.26 eV from measured ones on average, and mostly too deep; formation energies were 0.5 eV off for Schottky and Frenkel pairs, nearly all in halides, and a like calculation of neutral oxygen vacancies was 0.8 eV off; those tests had no larger supercell, with which 21 acceptors' error fell from 0.22 to 0.16 eV. All those tests but the oxygen vacancies' had VASP's energies for the supercells, and not our DFT code's. The cells weren't relaxed again in our DFT code, which would usually change the energies only slightly. A capture's relaxation and emission peak are more sensitive to that."}, "notes": ["Charges from +3 to −1 were calculated, in a supercell of 80 atoms whose images lie 10.1 Å apart. There, at one mean-value k-point, away from Γ, VASP relaxed 52 defect structures with PBEsol, and then, with r²SCAN, the best at each charge that the defect held. A relaxation stops, often at its first step in the second functional, once it is predicted to gain under 4 meV more in the first or 8 meV in the second, and that gain is counted. One that runs out of steps may have up to 50 meV left. The size correction (after Kumagai and Oba) uses a static permittivity of 20 to 26 by axis.", "No charge more positive than +3 was calculated, though it may reach one, so a level may be missing, and the formation energy too high. Only the nearest neighbours are listed, so longer bonds may be left out. In such a compound of Ti, HSE06's gap may be too wide as well as too narrow, and the levels' depths err with it. The edges' error also passes into the formation energies of charged states, and of those with a shallow or localised carrier.", "The remaining notes are on the crystal's structure and ground state.", "In a wide-gap oxide of Ti, V, Nb, Ta, Mo or W, the gap in r²SCAN is typically 0 to 15% below the measured edge of absorption, by our tests."], "caution": "Some of these results are doubtful; see the notes after them.", "structure": {"cell": {"a": 5.071, "c": 13.874}, "sites": [["Zn", "6c", 0, 0, 0.1395], ["Ti", "6c", 0, 0, 0.3542], ["O", "18f", 0.0163, 0.3702, 0.9209]], "relaxed_in": "r²SCAN", "starting_structure": "a calculated one from the Materials Project"}, "values": {"host_band_gap_eV": 4.77, "stable_charges": [3, 0, -1], "further_charges_may_be_stable": true, "transition_levels": [{"charges": "+3/0", "above_valence_band_eV": 1.7, "below_conduction_band_eV": 3.07}, {"charges": "0/-1", "above_valence_band_eV": 1.81, "below_conduction_band_eV": 2.96}], "formation_energy_with_fermi_level_at_valence_band_top_eV": {"+3": -2.27, "+2": -0.54, "+1": 1.16, "0": 2.83, "-1": 4.64}, "formation_energy_with_fermi_level_in_mid_gap_eV": 2.26, "growth_for_these_energies": {"favours_the_defect": "most", "chemical_potentials_from_elements_at_0_K_eV": {"N": -1.03, "O": -3.27}, "in_equilibrium_with": ["the phases into which the crystal would decompose, in its place", "N₂ gas at 1000 K and 1 bar", "elemental Zn", "solid ZnO from the Materials Project"]}, "unpaired_electrons": {"+3": 0, "0": 1, "-1": 0}, "capture_of_a_carrier": {"charge_before": 0, "captures": "electron", "zero_phonon_line_eV": 2.96, "relaxation_energy_eV": 1.02, "mean_phonon_energy_meV": 62, "huang_rhys_factor": 16.6, "classical_barrier_to_nonradiative_capture_eV": 0.92, "emission_peak_if_radiative_eV": 1.94, "emission_width_at_300_K_eV": 0.65}}, "ground_state": {"method": "r²SCAN", "program": "our DFT code", "energy_above_hull_meV_per_atom": 9, "magnetic_order": "none"}, "notes_on_the_results": {"notes": ["Aligned by the mean electrostatic potential, HSE06's valence-band top lies 0.78 eV below r²SCAN's, and its conduction-band bottom 0.54 eV above r²SCAN's, whose gap is 3.45 eV with the supercell's settings. Unless it is said below, a deep level stays put while those edges move, so its depth changes by that edge's shift.", "The formation energies and levels are from single points in our DFT code with r²SCAN, at the same k-point, on the structures that VASP relaxed: the perfect cell's and the defect's at charges of +3, +2, +1, 0 and −1. The elements' energies are our DFT code's too, as the chemical potentials are. The structures, the spins, the orbitals that decide which states count, the changes in the larger supercell and the relaxation that follows a capture are VASP's. So are r²SCAN's own gap and band edges above, and the energy by which the perfect crystal traps a carrier, which therefore compares only roughly with the energies here.", "With r²SCAN, VASP also relaxed the states that are stable or nearly so in a larger supercell, of 190 atoms whose images lie 13.6 Å apart, and corrected them likewise. That changed their energies by +0.07 eV at +3, +0.08 eV at +2, +0.03 eV at +1, 0.00 eV at 0 and 0.00 eV at −1. The results include those changes, while the structures, the relaxation that follows a capture and any other state's energy are the first cell's. Counting from the valence-band top, the first cell alone gave (+3/+2) at 1.72 eV; (+2/0) at 1.73 eV; (0/−1) at 1.81 eV.", "The level (+3/0) takes more than one electron at once, but there the charge +2 lies 0.03 eV higher and +1 lies 0.02 eV higher, so near that a negative U isn't shown.", "At a charge of −1, it has 2 Ti at 1.85 to 1.98 Å and 2 Zn at 1.97 to 2.09 Å, where O had 2 Ti at 1.87 to 2.09 Å and 2 Zn at 2.02 to 2.23 Å. At a charge of 0, with one unpaired electron and 64% of the atoms' spin on one N, it has 2 Ti at 1.99 to 2.08 Å and 2 Zn at 2.00 to 2.19 Å, where O had 2 Ti at 1.87 to 2.09 Å and 2 Zn at 2.02 to 2.23 Å. At a charge of +3, it has 2 O at 1.45 Å and 1 Zn at 2.11 Å, where O had 2 Ti at 1.87 to 2.09 Å and 2 Zn at 2.02 to 2.23 Å (of which 1 Zn is now 3.49 Å away and 2 Ti are now 2.23 to 2.44 Å away), and lies 1.2 Å off the site, and one O atom has moved 0.8 Å towards the defect's site.", "At a charge of +1 it or the atoms near it can rearrange, but the best such structure that was found misses being stable by 0.02 eV where it comes nearest: it has 1 O at 1.48 Å, 1 Zn at 1.99 Å and 2 Ti at 2.05 to 2.08 Å, where O had 2 Ti at 1.87 to 2.09 Å and 2 Zn at 2.02 to 2.23 Å (of which 1 Zn is now 2.64 Å away), and lies 0.6 Å off the site, and one O atom has moved 0.9 Å towards the defect's site.", "These energies put the crystal 9 meV per atom above its competing phases of other formulas, which is within the functional's error, so it is taken as level with them, which narrows the chemical potentials' range or fixes them.", "At a charge of 0 the defect can capture an electron from the conduction-band bottom, which frees 2.96 eV. The atoms then move, by 2.0 amu^½ Å in mass-weighted distance, and give 1.02 eV to phonons, so the emission peaks at 1.94 eV. Of that relaxation, 0.31 eV is the correction for the cell's size, mostly for the ions' polarisation beyond it. The motion and its forces are only those within the cell. By the forces that set off that motion, the phonons' mean energy is 62 meV, and so the Huang–Rhys factor is 17. That makes the band 0.59 eV wide at half its height in the cold, and 0.65 eV at 300 K. The two states' parabolas cross 0.92 eV up, which is the classical barrier to capture without light. Any error in HSE06's gap passes into these energies. Stiff modes rule the phonons' mean energy, so the Huang–Rhys factor is a lower bound. The electron is taken from its band's edge, though by this method it first traps itself in this crystal, by 0.50 eV, which would lower the zero-phonon line by as much. In our tests in GaN, this method's emission peaks were 0.15 to 0.9 eV too low.", "N₂ and O₂ are taken as no richer than at 1000 K and 1 bar, and all else is at 0 K. With the Fermi level less than 0.76 eV above the valence-band top, or less than 0.12 eV below the conduction-band bottom, its energy is below zero, so it would form until it had pushed the Fermi level back.", "The remaining notes are on the crystal's structure and ground state.", "Only estimates put some other structures of this formula higher, so one may still be lower. They rest partly on a stored DFT result in our DFT code's r²SCAN, and partly on structures that a learned potential relaxed, and DFT didn't."]}, "run_times": {"this_property": ["Our DFT code, r²SCAN single point, 7 runs: from 4 s (10 atoms, 98 k-points) to 80 s (80 atoms, 1 k-point, spin-polarised, charged cell) on 4 vCPUs, summing to 3.5 min.", "Our DFT code, HSE06 single point with band energies (10 atoms, 4×4×4 k-mesh, bands at 4 k-points): 33 s on 16 vCPUs (AMD EPYC).", "Our DFT code, r²SCAN single point with band energies (10 atoms, 6×6×6 k-mesh, bands at 4 k-points): 7 s on 4 vCPUs (AMD EPYC).", "Our DFT code, r²SCAN DFPT Γ-point phonons, permittivity and Born charges with their ground state (10 atoms, 98 k-points, further k-points of its own for the field's response): 13 s on 16 vCPUs (AMD EPYC).", "pydefect, finite-size charge corrections, 58 runs: 2 to 4 s each on 4 vCPUs, summing to 2.3 min.", "Its runs, timed or not, include those on the perfect crystal, and any on an element, but not those behind its hull of competing phases."]}}